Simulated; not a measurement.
{"formula": "KMo2O2F9", "space_group": "P2/c", "property": "spin–orbit splittings at the band edges", "method": {"name": "r²SCAN with spin–orbit coupling", "program": "dft", "known_error": "In our tests on 11 semiconductors with no atom heavier than tellurium, r²SCAN's split-off energies were typically 5% under the measured ones (in Carrier and Wei, arXiv:cond-mat/0403409), while its gaps are usually too narrow, and its spin splittings have had only one test against measurement (Sakano et al., arXiv:1205.3005)."}, "notes": ["The bands, and so the gap, were made self-consistent with spin–orbit coupling, with no atom moved.", "The crystal has an inversion, which with time reversal keeps every level twofold, so no band's spins are split.", "Coordinates of k are in the reciprocal axes of the conventional cell.", "The remaining notes are on the crystal's structure and ground state.", "In a wide-gap oxide of Ti, V, Nb, Ta, Mo or W, the gap in r²SCAN+rVV10 is typically 0 to 15% below the measured edge of absorption, by our tests."], "structure": {"cell": {"a": 5.377, "b": 4.974, "c": 14.894, "beta": 105.19}, "sites": [["K", "2e", 0, 0.1536, 0.25], ["Mo", "4g", 0.36, 0.264, 0.6098], ["O", "4g", 0.251, 0.3918, 0.504], ["F", "2f", 0.5, 0.9012, 0.25], ["F", "4g", 0.1058, 0.3888, 0.6647], ["F", "4g", 0.1832, 0.0624, 0.0938], ["F", "4g", 0.3499, 0.0827, 0.9042], ["F", "4g", 0.4301, 0.4525, 0.3345]], "relaxed_in": "r²SCAN+rVV10", "starting_structure": "a guess, made by putting other elements into another crystal's structure, and relaxing or resizing it with learned potentials"}, "values": {"r²SCAN_gap_without_the_coupling_eV": 4.04, "r²SCAN_gap_with_the_coupling_eV": 4.03, "valence_top_at": "zone-boundary point k = (0, 0.5, 0)", "conduction_bottom_at": "zone-boundary point k = (0, 0.5, 0)", "valence_spin_splitting_meV": 0, "valence_spin_splitting_coefficient_α_eV_Å": 0, "conduction_spin_splitting_meV": 0, "conduction_spin_splitting_coefficient_α_eV_Å": 0}, "ground_state": {"method": "r²SCAN+rVV10", "program": "dft", "energy_above_hull_meV_per_atom": 0, "magnetic_order": "none"}, "notes_on_the_results": {"notes": ["Without the coupling, neither edge is a threefold level that lies clear of the other bands, so no split-off energy is given."]}, "run_times": {"this_property": ["r²SCAN single point (28 atoms, 32 k-points): 84 s on 4 vCPUs (Intel Xeon).", "r²SCAN single point (28 atoms, 100 k-points): 19 s on 16 vCPUs (Intel Xeon).", "r²SCAN single point with band energies, 3 runs (28 atoms, 32 k-points): from 10 s (bands at 31 k-points) to 27 s (bands at 81 k-points) on 16 vCPUs (Intel Xeon), summing to 49 s.", "r²SCAN+SOC single point with band energies (28 atoms, 32 k-points, with a search for the band edges over many further k-points): 26 s on 16 vCPUs (Intel Xeon).", "Together these used 31 vCPU-minutes."]}}